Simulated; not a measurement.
{"formula": "Mg4Ni2Sn5", "space_group": "P2/m", "property": "plasma frequency and Fermi velocity", "method": {"name": "r²SCAN", "program": "The DFT code and BoltzTraP2 26.3.1", "known_error": "In our tests on 28 metals, its plasma frequencies missed the measured ones by 13% in the median and were mostly too high, most of all in the magnets Fe and FeSn, at 1.7 and 2.6 times the measured."}, "notes": ["BoltzTraP2 interpolated the bands from 5080 irreducible k-points. The sums over the Fermi surface are at 300 K, without spin–orbit coupling. The plasma frequency is Drude's, unscreened. All electrons are taken to have one mean free path λ, which isn't calculated. Correlations that make electrons heavier are left out.", "The remaining notes are on the crystal's structure and ground state.", "r²SCAN puts grey tin, the reference for Sn, about 0.1 eV per atom too far below white tin, the metal (against the real difference in Mehl et al., arXiv:2010.07168). So a metal's formation energy can be about 0.1 eV too high for each Sn atom, as our fit to measured intermetallics also finds, with a wide scatter. That changes its energy above the hull only where elemental Sn is a competing phase."], "structure": {"cell": {"a": 7.497, "b": 3.353, "c": 9.109, "beta": 92.2}, "sites": [["Mg", "2m", 0.3056, 0, 0.1532], ["Mg", "2m", 0.313, 0, 0.5657], ["Ni", "2n", 0.4222, 0.5, 0.3644], ["Sn", "1b", 0, 0.5, 0], ["Sn", "2n", 0.0677, 0.5, 0.3432], ["Sn", "2n", 0.364, 0.5, 0.8551]], "relaxed_in": "r²SCAN", "starting_structure": "a calculated one from the Alexandria database"}, "values": {"plasma_frequency_eV": 5.69, "rms_fermi_velocity_1e5_m_per_s": 8.57, "resistivity_times_mean_free_path_1e-16_ohm_m2": 14.1, "lowest_plasma_frequency_eV": 4.17, "highest_plasma_frequency_eV": 7.63, "resistivity_times_mean_free_path_along_best_axis_1e-16_ohm_m2": 9.08, "resistivity_times_mean_free_path_along_worst_axis_1e-16_ohm_m2": 21.6}, "ground_state": {"method": "r²SCAN", "program": "dft", "energy_above_hull_meV_per_atom": 139, "magnetic_order": "none"}, "notes_on_the_results": {"notes": ["The plasma frequency is 7.63 eV along b, 4.66 at 11° from [10−1] and 4.17 along [101], with a root mean square of 5.69. On their own k-mesh, these sums have 0.35 states per eV and atom at the Fermi level.", "The resistivity times λ is 9.08 × 10⁻¹⁶ Ω m² along b, 17.9 at 18° from [10−1] and 21.6 at 7° from [101], with a harmonic mean of 14.1."]}, "run_times": {"this_property": ["r²SCAN single point with band energies, 12 runs (11 atoms, 192 k-points): from 11 s (bands at 95 k-points) to 38 s (bands at 1,693 k-points) on 16 vCPUs, summing to 4.7 min.", "BoltzTraP2, band interpolation and Boltzmann transport, 4 runs (11 atoms, 7 bands): from 8 s (95 irreducible k-points) to 24 s (1,834 irreducible k-points) on 4 vCPUs (Intel Xeon), summing to 51 s.", "BoltzTraP2, band interpolation and Boltzmann transport (11 atoms, 7 bands, 5,080 irreducible k-points): 69 s on 32 vCPUs (Intel Xeon).", "Together these used 1.9 vCPU-hours."]}}